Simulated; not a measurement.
{"formula": "Ba2ZnBi2", "space_group": "Ibam", "property": "self-trapping of a carrier as a small polaron", "of": {"carrier": "electron"}, "method": {"name": "r²SCAN+rVV10 supercell at one k-point, searched from several distortions in PBEsol, with the carrier's self-interaction avoided by taking its energy from an orbital of the distorted, neutral cell and its forces from a run with a twentieth of it", "program": "VASP 6.6.1, with our DFT code for the permittivities", "known_error": "In 34 cases in oxides and halides, of which only three were free holes, it agreed with measurement on whether a carrier traps itself."}, "notes": ["A starting distortion around a single atom was calculated for Ba and Zn, and for no other element.", "The values leave out spin–orbit coupling.", "The remaining notes are on the crystal's structure and ground state.", "Without spin–orbit coupling, the gap in r²SCAN+rVV10 of a compound of Pb, Bi or Po can be far wider than the real one, as it is in PbTe and Bi₂Te₃.", "With spin–orbit coupling a gap in r²SCAN+rVV10 is usually too narrow, so it needn't be nearer the real one than the gap without."], "values": {"trapping_energy_eV": 0.0}, "structure": {"cell": {"a": 7.299, "b": 14.372, "c": 7.096}, "sites": [["Ba", "8j", 0.207, 0.3647, 0], ["Zn", "4a", 0, 0, 0.25], ["Bi", "8j", 0.2088, 0.1129, 0]], "relaxed_in": "r²SCAN+rVV10", "starting_structure": "a measured one from the Crystallography Open Database"}, "ground_state": {"method": "r²SCAN+rVV10", "program": "our DFT code", "energy_above_hull_meV_per_atom": 0, "magnetic_order": "none"}, "notes_on_the_results": {"notes": ["The supercell has 50 atoms, and its images lie 13.4 Å apart. In that cell, at one mean-value k-point, away from Γ, VASP relaxed two starting distortions with PBEsol, in which none bound the electron, and then the likeliest of them with r²SCAN+rVV10. In r²SCAN+rVV10, at that k-point, the undistorted cell's lowest empty orbital is 79% on Ba, 12% on Bi and 9% on Zn, counting only what lies within spheres about the atoms, which would miss much of it if it is s-like.", "No self-trapped electron was found. From the likeliest starting structure it spread too far to count as localised in both functionals, even when the forces that it exerts on the atoms were artificially increased. So the trapping energy is given as 0. A large polaron, wider than the cell, isn't ruled out.", "The remaining notes are on the crystal's structure and ground state.", "Spin–orbit coupling takes the ground state's density of states at the Fermi level from 0.00 to 0.07 per eV per atom."]}, "run_times": {"this_property": ["Our DFT code, r²SCAN single point, 2 runs (10 atoms): 9 s (32 k-points) and 12 s (120 k-points) on 4 vCPUs (AMD EPYC).", "Our DFT code, r²SCAN single point with band energies (10 atoms, 72 k-points, bands at 80 k-points): 10 s on 16 vCPUs (AMD EPYC).", "Our DFT code, r²SCAN single point with band energies (10 atoms, 72 k-points, bands at 22 k-points): 17 s on 4 vCPUs (AMD EPYC).", "Our DFT code, r²SCAN DFPT Γ-point phonons, permittivity and Born charges with their ground state (10 atoms, 120 k-points, 7×7×7 k-mesh for the density and further k-points of its own for the field's response): 11 s on one H100 GPU."]}}